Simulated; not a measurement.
{"subject": "InAs with N on 6.25% of the As sites (1.1×10²¹ cm⁻³)", "series": ["Dopants on 6.25% of the As sites of InAs (1.1×10²¹ cm⁻³)", "N on As in InAs"], "host": {"name": "InAs", "space_group": "F-43m", "conventional_vectors_ang": {"a": [6.082, 0.0, 0.0], "b": [0.0, 6.082, 0.0], "c": [0.0, 0.0, 6.082]}, "about": "Its lattice was relaxed beforehand in our DFT code, with r²SCAN+rVV10.", "conduction_edge_at": "Γ", "valence_edge_at": "Γ"}, "cell": {"about": "One neutral dopant in a periodic cell with the undoped lattice, so the dopants form an ordered array, all of them substitutional, with no pairs, clusters or compensating defects. It doesn't show whether so much can be dissolved, or how much of it would be active in a real sample. In particular, one neutral dopant can't form a negative DX centre by taking another's electron.", "formula": "In16As15N", "nearest_dopants_apart_ang": 10.5, "vectors_ang": [[-6.082, 6.082, 6.082], [6.082, -6.082, 6.082], [6.082, 6.082, -6.082]]}, "structure": {"method": "r²SCAN in VASP 6.6.1 (our patched build), on a k-mesh of 3×3×3, through Γ, with our own optimiser. PBEsol first relaxed 6 starts with no symmetry in a cell of 64 atoms: the dopant on its site, with its neighbours moved out or in, with a bond broken in either of two ways, and shaken. r²SCAN then relaxed the lowest few there, each with the symmetry that it nearly had, and the best once more with no symmetry and a bond stretched. The lowest, and up to three others that might be lower at this concentration, were then relaxed in this cell. A form with less symmetry is taken only if it's lower by about 0.03 eV. In r²SCAN, a dopant whose valence differs from the replaced atom's began with a moment, and unless one is given lost it, or was lower without it. A hybrid's own relaxation, which wasn't run, might trap a carrier that this leaves free.", "site": "As site, beside 4 In", "point_group": "-43m", "keeps_the_site's_symmetry": true, "dopant's_move_ang": 0.0, "bonds_ang": ["In 2.260", "In 2.260", "In 2.260", "In 2.260"], "the_replaced_atom's_bonds_ang": ["In 2.634", "In 2.634", "In 2.634", "In 2.634"], "atoms_near_the_dopant_ang": ["N 0.000 0.000 0.000", "In -1.305 1.305 1.305", "In -1.305 -1.305 -1.305", "In 1.305 -1.305 1.305", "In 1.305 1.305 -1.305"]}, "lattice_strain": {"method": "r²SCAN in VASP 6.6.1 (our patched build): the doped cell's stress, less the undoped cell's and corrected for the plane waves' cutoff and the forces left on its atoms, over the host's stiffness. This is the strain that would free the cell, to first order, averaged over the dopant's orientations. It includes the free carriers' own effect. The bands below are at the undoped lattice, and the gap's further change is the undoped host's under this strain, in r²SCAN.", "known_error": "Against measured lattices, for 17 dopants in Si, Ge, diamond, GaAs, GaSb and two oxides, the median error in the strain over the dopants' density was 0.25 Å³, or 9%, with every sign right, which passed our check. In those oxides, Nb's in SrTiO₃ was 1% too large, and Sn's in In₂O₃ 37% too small. It has no layered host.", "mean_linear_strain_percent": -1.152, "linear_strain_over_the_dopants'_density_ang3": -10.37, "gap's_further_change_eV": 0.19}, "bands": {"method": "Each method is a self-consistent run in VASP 6.6.1 (our patched build) on the structure above, with a Gaussian smearing of 0.08 eV and no spin–orbit coupling. Our own script unfolds its orbitals by projecting them on the host's Bloch states. A doped cell's band edge is where most of the weight of the host's edge state has gone, so the dopant's own states may lie in the gap beyond it. Where the dopant splits degenerate states, an edge or valley is the mean of those that fold onto one k-point of the cell. Changes are from the same cell with no dopant, and an edge's own shift is against the mean potential at the cores of the host's atoms beyond the dopant's neighbours. A share on an atom is that of the weight within all the atoms' spheres. Carriers count as free where over half of their orbital (or 35%, if that gives a whole number of them) lies on the host's few states nearest the edge, or nearly all on its nearest dozen, and the edge itself holds some. Two filled orbitals that share one such state evenly count as one. The plane waves reach 430 eV, with the PAW files As_GW, In_d_GW and N_GW. The array folds host states near the conduction edge onto each other, and the dopant's self-consistent potential mixes them. The scattering potential is the root-mean-square matrix element between those that first become nearly level, about 1.19 eV from the edge and 1.03 Å⁻¹ apart, times the cell's volume. Where a second band is nearly level at the same wavevector, the mean includes the element with it too, which may be zero by symmetry. In the Born approximation the rate of scattering between them goes as its square. It isn't a mobility, and says nothing of scattering between other states. It's left out where the dopant mixes them strongly with further levels.", "known_error": "For 11 isovalent dopants in tetrahedral hosts and In₂O₃, HSE06's change of gap, with the lattice free, always had the measured sign, and a median error of 0.02 eV, or 18% (15 to 34% in the meta-GGAs). It missed our check on the differences between one host's dopants. In our tests on F in ZnO and Al in Si, a cutoff of 620 eV with finer grids moved the meta-GGAs' change of gap, Fermi level and mass by at most 1%. For Al in 54 atoms of Si, a finer k-mesh moved HSE06's by 3%, 1% and under 1%. The array's shape matters. For 147 dopants in two shapes of cell, scaled to one concentration, r²SCAN's change of gap differed by a median of 0.012 eV (28% of it), and for one in ten by over 0.04 eV, or more than its own size. ", "HSE06, a screened hybrid": {"k_mesh": "2×2×2, shifted off Γ", "spin": "It was run without spin.", "outcome": "It adds no carriers of its own, but the cell has no gap, and so is a semimetal.", "undoped_gap_eV": 0.382, "gap_change_eV": -0.448, "conduction_edge": {"shift_eV": -0.508, "weight_kept_percent": 85, "on_the_dopant_percent": 4.2, "split_between": [{"shift_eV": -0.508, "weight_percent": 85}, {"shift_eV": 1.816, "weight_percent": 8}]}, "valence_edge": {"shift_eV": -0.06, "weight_kept_percent": 91, "on_the_dopant_percent": 2.6}, "gap_between_the_cell's_filled_and_empty_bands_at_the_k_points_run_eV": 0.001, "conduction_band_at_the_level_that_one_electron_for_each_dopant_would_reach": {"slope_over_the_undoped_band's": 1.01, "at_each_pair_of_k_points": [1.02, 1.0, 1.0], "with_only_the_seven_nearest_put_down_to_the_array": 0.94, "with_the_array's_own_slowing": 0.78, "weight_kept_percent": 63, "on_the_dopant_percent": 7.5, "mostly_in_its_shell": "s", "on_the_replaced_atom_when_undoped_percent": 3.3}, "scattering_potential_for_electrons_eV_ang3": 120.0, "notes": ["The conduction edge has fallen below the valence edge, so the gap is inverted."]}, "r²SCAN, a meta-GGA": {"k_mesh": "6×6×6, shifted off Γ", "spin": "It was run without spin.", "outcome": "It adds no carriers of its own, but the cell has no gap, and so is a semimetal.", "gap_change_eV": -0.443, "conduction_edge": {"shift_eV": -0.504, "weight_kept_percent": 84, "on_the_dopant_percent": 4.0, "split_between": [{"shift_eV": -0.504, "weight_percent": 84}, {"shift_eV": 1.75, "weight_percent": 10}]}, "valence_edge": {"shift_eV": -0.061, "weight_kept_percent": 91, "on_the_dopant_percent": 2.8}, "gap_between_the_cell's_filled_and_empty_bands_at_the_k_points_run_eV": 0.0, "conduction_band_at_the_level_that_one_electron_for_each_dopant_would_reach": {"slope_over_the_undoped_band's": 0.99, "at_each_pair_of_k_points": [1.0, 0.99, 0.99], "with_only_the_seven_nearest_put_down_to_the_array": 0.92, "with_the_array's_own_slowing": 0.73, "weight_kept_percent": 60, "on_the_dopant_percent": 7.3, "mostly_in_its_shell": "s", "on_the_replaced_atom_when_undoped_percent": 3.2}, "scattering_potential_for_electrons_eV_ang3": 120.0, "notes": ["The conduction edge has fallen below the valence edge, so the gap is inverted."]}, "TASK, a meta-GGA made for band gaps": {"k_mesh": "6×6×6, shifted off Γ", "spin": "It was run without spin.", "outcome": "It gives no free carriers.", "gap_change_eV": -0.503, "conduction_edge": {"shift_eV": -0.568, "weight_kept_percent": 83, "on_the_dopant_percent": 5.1, "split_between": [{"shift_eV": -0.568, "weight_percent": 83}, {"shift_eV": 1.879, "weight_percent": 14}]}, "valence_edge": {"shift_eV": -0.065, "weight_kept_percent": 91, "on_the_dopant_percent": 2.7}, "conduction_band_at_the_level_that_one_electron_for_each_dopant_would_reach": {"slope_over_the_undoped_band's": 1.06, "at_each_pair_of_k_points": [1.07, 1.05, 1.05], "with_only_the_seven_nearest_put_down_to_the_array": 0.98, "with_the_array's_own_slowing": 0.77, "weight_kept_percent": 62, "on_the_dopant_percent": 8.0, "mostly_in_its_shell": "s", "on_the_replaced_atom_when_undoped_percent": 3.4}, "scattering_potential_for_electrons_eV_ang3": 130.0}, "LAK, a meta-GGA made for gaps and bonding": {"k_mesh": "6×6×6, shifted off Γ", "spin": "It was run without spin.", "outcome": "It gives no free carriers.", "gap_change_eV": -0.507, "conduction_edge": {"shift_eV": -0.558, "weight_kept_percent": 81, "on_the_dopant_percent": 4.5, "split_between": [{"shift_eV": -0.558, "weight_percent": 81}, {"shift_eV": 1.543, "weight_percent": 11}]}, "valence_edge": {"shift_eV": -0.051, "weight_kept_percent": 91, "on_the_dopant_percent": 2.7}, "conduction_band_at_the_level_that_one_electron_for_each_dopant_would_reach": {"slope_over_the_undoped_band's": 1.02, "at_each_pair_of_k_points": [1.04, 1.02, 1.02], "with_only_the_seven_nearest_put_down_to_the_array": 0.93, "with_the_array's_own_slowing": 0.71, "weight_kept_percent": 56, "on_the_dopant_percent": 7.7, "mostly_in_its_shell": "s", "on_the_replaced_atom_when_undoped_percent": 3.2}, "scattering_potential_for_electrons_eV_ang3": 130.0}}, "run_times": ["PBEsol relaxation of a doped cell in VASP, 6 runs (64 atoms): 207 to 400 s each on 16 vCPUs (AMD EPYC, Intel Xeon).", "r²SCAN relaxation of a doped cell in VASP, 2 runs (64 atoms): 454 to 4,504 s each on 32 vCPUs (AMD EPYC).", "r²SCAN relaxation of a doped cell in VASP (32 atoms): 570 s on 16 vCPUs (AMD EPYC).", "r²SCAN stress of the doped cell in VASP (32 atoms): 1,420 s on 16 vCPUs (AMD EPYC).", "r²SCAN stress of the undoped cell in VASP (32 atoms): 1,135 s on 16 vCPUs (AMD EPYC).", "r²SCAN bands of the doped cell in VASP (32 atoms): 654 s on 32 vCPUs (Intel Xeon).", "r²SCAN bands of the undoped cell in VASP (32 atoms): 1,056 s on 32 vCPUs (AMD EPYC).", "TASK bands of the doped cell in VASP (32 atoms): 593 s on 32 vCPUs (AMD EPYC).", "TASK bands of the undoped cell in VASP (32 atoms): 592 s on 32 vCPUs (AMD EPYC).", "LAK bands of the doped cell in VASP (32 atoms): 517 s on 32 vCPUs (Intel Xeon).", "LAK bands of the undoped cell in VASP (32 atoms): 694 s on 32 vCPUs (AMD EPYC).", "HSE06 bands of the doped cell in VASP (32 atoms): 2,691 s on 32 vCPUs (AMD EPYC).", "HSE06 bands of the undoped cell in VASP (32 atoms): 1,952 s on 32 vCPUs (AMD EPYC)."]}